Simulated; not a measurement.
{"material": "amorphous Si₀.₅Sm₀.₅O₁.₂₇N₀.₃₂ on Si₃Ge", "family": "amorphous insulators on silicon, germanium and other cubic channels", "design": {"channel": "Si3Ge", "host": "Si", "guest": "Sm", "share": 0.5, "nitrogen": 0.2}, "what": "one periodic stack of amorphous Si₀.₅Sm₀.₅O₁.₂₇N₀.₃₂ and Si₃Ge(001), with two interfaces", "formula": "Sm24Ge24N18O73Si88", "method": "A stack is periodic, with two abrupt interfaces on Si₃Ge(001), and has no native oxide, interlayer, hydrogen or fixed charge. The insulator has just enough extra anions to take the electrons of the faces' cut bonds. The channel is an unstrained, ordered cell of eight atoms, and not a random alloy. The insulator was melted and quenched between the faces by the learned potential PET-MAD, with every mass set to 25 u, under restraints that keep the channel whole, its back bonds free of anions, the anions apart and the film unpolarised. Then r²SCAN relaxed it for up to about eight steps at one k-point, with the channel's inner planes held, and lined up the two sides by the potentials at their atoms. The insulator's edges are medians over 6 cells of the glass alone, which PET-MAD quenched and r²SCAN relaxed. They are from PBE0 with 1/ε∞ of exact exchange, in one snapshot of PET-MAD's zero-point and 300 K vibrations. The channel's edges are HSE06's at r²SCAN's lattice, with the valence edge raised as spin–orbit coupling raises r²SCAN's. The code is our DFT code, but for the channel's lattice and spin–orbit shift and the glass's ε∞, which are VASP's.", "check_against_measurements": {"summary": "This method failed its check, against internal photoemission from one group on 12 channels and photoemission from seven groups on silicon. Between channels, a change in the insulator's conduction edge over the channel's valence edge was 0.68 eV off (root mean square), where 0.5 was allowed and predicting no change gives 0.70. A change of insulator was 0.69 eV off for electrons, against 0.64, and 0.87 for holes, against 0.92. Without silica, both were about twice as far off as predicting no change. Against internal photoemission, the conduction edges of insulators other than silica lay 0.5 eV too low on silicon, on average, and 0.5 eV too high on germanium. Barriers for holes were 0.7 eV too high on average, and Al₂O₃'s and HfO₂'s on silicon 0.9 to 2.3 eV too high. Nine of the alloy channels weren't compared, SiGe among them. The channel's gap, which the barrier for electrons subtracts, is unchecked, as are the density, the permittivity and the bonds.", "properties": {}}, "known_limit": "Where our DFT code holds a lanthanide's 4f shell in the core, it uses pslibrary's PAW files with an added f projector. That projector was set by agreement with VASP, so a repeat in VASP isn't wholly independent.", "caveats": ["The potential feels no long-range field, and it sets where the ions near the interface end up, and so the interface's dipole. Melting eight pairs again in r²SCAN moved their mean barriers by up to 0.7 eV, and the standard errors leave that out.", "A stack has a gap if r²SCAN gives it over 0.3 eV at its one k-point. The others are averaged in, and the mean is unsound if they are the majority.", "The learned potential treated Sm as Y. DFT has Sm with its 4f shell in the core, so the edges leave out any 4f levels.", "By our own rule, a cell is partly crystallised if its cations' strongest Bragg peak is over half a perfect crystal's. Glassy ones have 0.15 to 0.4 of it, and some lie between.", "The hybrid's gaps of these glasses can miss those of real films by about 2 eV either way. Silica's is 9.9 eV against a measured 8.9 (Afanas'ev and Stesmans, 2000)."], "against_photoemission": "This very pair wasn't compared. In the check's Si₀.₅₇Hf₀.₄₃O₁.₂₆N₀.₄₉ on Si, the insulator's conduction edge over the channel's valence edge is 0.38 eV above one group's measured value, and the barrier for holes is 0.60 eV above one group's measured value. Nitrogen moves the valence edge, and this design may miss by another amount.", "this_stack": {"electron_barrier_ev": 1.679, "hole_barrier_ev": 2.839, "r2scan_gap_at_one_k_point_ev": 0.887}, "mean_of_all_stacks": {"electron_barrier_ev": 2.366, "hole_barrier_ev": 2.153, "percent_with_a_gap": 50.0}, "partly_crystallised": false, "strongest_bragg_peak_of_the_cations": 0.19, "mean_atom_of_the_channel_faces": {"bonds_to_insulator_anions": 2.0, "bonds_to_insulator_cations": 0.0, "bonds_along_the_face": 0.0, "share_with_under_four_bonds": 0.062}, "largest_force_left_ev_angstrom": 0.054, "quench_ps": 13.8, "structure_from_learned_potential": {"lattice_angstrom": [[10.99, 0.0, 0.0], [0.0, 10.99, 0.0], [0.0, 0.0, 32.213]], "sites_fractional": [["Si", 0.9737, 0.0043, 0.4306], ["Si", 0.2769, 0.278, 0.4143], ["Si", 0.0277, 0.526, 0.4327], ["Si", 0.2276, 0.7344, 0.4309], ["Si", 0.51, 0.0092, 0.4288], ["Si", 0.7234, 0.2192, 0.4293], ["Si", 0.4673, 0.4651, 0.4328], ["Si", 0.7792, 0.7853, 0.4319], ["Ge", 0.1136, 0.3805, 0.3841], ["Si", 0.3792, 0.1183, 0.3829], ["Ge", 0.1168, 0.8795, 0.3893], ["Si", 0.377, 0.6255, 0.3905], ["Ge", 0.6192, 0.3722, 0.3888], ["Si", 0.8698, 0.1295, 0.3839], ["Ge", 0.623, 0.8686, 0.3869], ["Si", 0.8809, 0.6322, 0.3904], ["Si", 0.9959, 0.2493, 0.3412], ["Ge", 0.2464, 0.9963, 0.3422], ["Si", 0.999, 0.7513, 0.3431], ["Ge", 0.2545, 0.5044, 0.3424], ["Si", 0.501, 0.2499, 0.3414], ["Ge", 0.7474, 0.9984, 0.3415], ["Si", 0.4977, 0.7451, 0.3437], ["Ge", 0.7523, 0.5028, 0.3456], ["Si", 0.1236, 0.1264, 0.2985], ["Si", 0.3764, 0.3736, 0.2985], ["Si", 0.1236, 0.6264, 0.2985], ["Si", 0.3764, 0.8736, 0.2985], ["Si", 0.6236, 0.1264, 0.2985], ["Si", 0.8764, 0.3736, 0.2985], ["Si", 0.6236, 0.6264, 0.2985], ["Si", 0.8764, 0.8736, 0.2985], ["Si", 0.9986, 0.0014, 0.2568], ["Si", 0.2514, 0.2486, 0.2568], ["Si", 0.9986, 0.5014, 0.2568], ["Si", 0.2514, 0.7486, 0.2568], ["Si", 0.4986, 0.0014, 0.2568], ["Si", 0.7514, 0.2486, 0.2568], ["Si", 0.4986, 0.5014, 0.2568], ["Si", 0.7514, 0.7486, 0.2568], ["Ge", 0.1236, 0.3736, 0.2142], ["Si", 0.3764, 0.1264, 0.2142], ["Ge", 0.1236, 0.8736, 0.2142], ["Si", 0.3764, 0.6264, 0.2142], ["Ge", 0.6236, 0.3736, 0.2142], ["Si", 0.8764, 0.1264, 0.2142], ["Ge", 0.6236, 0.8736, 0.2142], ["Si", 0.8764, 0.6264, 0.2142], ["Si", 0.9986, 0.2486, 0.1706], ["Ge", 0.2514, 0.0014, 0.1706], ["Si", 0.9986, 0.7486, 0.1706], ["Ge", 0.2514, 0.5014, 0.1706], ["Si", 0.4986, 0.2486, 0.1706], ["Ge", 0.7514, 0.0014, 0.1706], ["Si", 0.4986, 0.7486, 0.1706], ["Ge", 0.7514, 0.5014, 0.1706], ["Si", 0.1236, 0.1264, 0.1279], ["Si", 0.3764, 0.3736, 0.1279], ["Si", 0.1236, 0.6264, 0.1279], ["Si", 0.3764, 0.8736, 0.1279], ["Si", 0.6236, 0.1264, 0.1279], ["Si", 0.8764, 0.3736, 0.1279], ["Si", 0.6236, 0.6264, 0.1279], ["Si", 0.8764, 0.8736, 0.1279], ["Si", 0.0124, 0.9911, 0.0884], ["Si", 0.241, 0.2558, 0.086], ["Si", 0.0019, 0.5025, 0.0855], ["Si", 0.2544, 0.7447, 0.0841], ["Si", 0.4952, 0.0081, 0.0875], ["Si", 0.7525, 0.2443, 0.0863], ["Si", 0.5058, 0.4955, 0.0856], ["Si", 0.7567, 0.7428, 0.0862], ["Ge", 0.1257, 0.3848, 0.0387], ["Si", 0.3586, 0.1256, 0.0461], ["Ge", 0.1155, 0.859, 0.041], ["Si", 0.3953, 0.6274, 0.0424], ["Ge", 0.6177, 0.3568, 0.0416], ["Si", 0.9025, 0.1301, 0.0504], ["Ge", 0.6324, 0.8833, 0.0496], ["Si", 0.8886, 0.6271, 0.0411], ["Si", 0.9915, 0.2572, 1.0], ["Ge", 0.2675, 0.973, 0.0002], ["Si", 0.9825, 0.7616, 0.9861], ["Ge", 0.2819, 0.4975, 0.9954], ["Si", 0.4564, 0.2556, 0.0014], ["Ge", 0.791, 0.9914, 0.0097], ["Si", 0.5043, 0.7794, 0.0044], ["Ge", 0.7771, 0.4639, 0.0032], ["Sm", 0.6181, 0.0844, 0.5131], ["N", 0.3541, 0.3691, 0.4436], ["O", 0.0778, 0.4231, 0.8782], ["O", 0.2573, 0.4767, 0.6577], ["O", 0.0053, 0.717, 0.713], ["O", 0.7205, 0.1038, 0.9738], ["N", 0.6741, 0.6789, 0.779], ["O", 0.564, 0.6824, 0.6775], ["Si", 0.0335, 0.6419, 0.7574], ["O", 0.401, 0.2122, 0.7785], ["Sm", 0.2888, 0.7878, 0.9285], ["Sm", 0.932, 0.919, 0.7044], ["N", 0.7451, 0.5289, 0.6208], ["Sm", 0.7579, 0.7448, 0.9276], ["O", 0.3508, 0.8771, 0.5457], ["Sm", 0.4643, 0.2728, 0.9029], ["O", 0.5275, 0.6471, 0.601], ["O", 0.2547, 0.2457, 0.8936], ["N", 0.5893, 0.4357, 0.5614], ["N", 0.5818, 0.1056, 0.8821], ["O", 0.4424, 0.6747, 0.839], ["O", 0.3377, 0.7494, 0.6452], ["Sm", 0.8976, 0.3297, 0.863], ["Sm", 0.691, 0.9797, 0.6176], ["O", 0.0593, 0.1774, 0.9652], ["Si", 0.8764, 0.4277, 0.6121], ["O", 0.934, 0.7438, 0.8628], ["O", 0.663, 0.1347, 0.5757], ["O", 0.0807, 0.7427, 0.7955], ["N", 0.3924, 0.2639, 0.6377], ["Si", 0.7766, 0.2229, 0.9481], ["O", 0.0773, 0.1769, 0.5418], ["Si", 0.1036, 0.0561, 0.5125], ["N", 0.394, 0.8705, 0.9846], ["O", 0.0586, 0.3635, 0.6923], ["O", 0.5071, 0.2531, 0.513], ["O", 0.7782, 0.0257, 0.8349], ["O", 0.0854, 0.9399, 0.5469], ["O", 0.5124, 0.3143, 0.8379], ["O", 0.5344, 0.4879, 0.4792], ["Si", 0.75, 0.7834, 0.528], ["O", 0.4759, 0.1628, 0.9625], ["O", 0.2137, 0.0731, 0.6142], ["O", 0.4515, 0.8538, 0.893], ["O", 0.6822, 0.9038, 0.5441], ["O", 0.3566, 0.7388, 0.7507], ["O", 0.9833, 0.4475, 0.4717], ["O", 0.5255, 0.8805, 0.6311], ["N", 0.8639, 0.3268, 0.9772], ["O", 0.6254, 0.107, 0.4395], ["Sm", 0.5932, 0.5318, 0.8297], ["Si", 0.7321, 0.0633, 0.8817], ["O", 0.8664, 0.3051, 0.6451], ["N", 0.7651, 0.5627, 0.7026], ["O", 0.2428, 0.5752, 0.9479], ["Si", 0.4047, 0.3399, 0.8041], ["O", 0.3816, 0.37, 0.9793], ["O", 0.8921, 0.7938, 0.5444], ["Si", 0.9384, 0.2678, 0.6885], ["O", 0.2825, 0.8025, 0.4716], ["Sm", 0.0678, 0.6013, 0.9123], ["Sm", 0.2914, 0.6094, 0.798], ["Sm", 0.1085, 0.0944, 0.9086], ["O", 0.6595, 0.3137, 0.9358], ["O", 0.0685, 0.9443, 0.8493], ["Sm", 0.78, 0.8183, 0.8163], ["Sm", 0.9923, 0.1643, 0.6027], ["Si", 0.2588, 0.1925, 0.6383], ["O", 0.0452, 0.8049, 0.6106], ["O", 0.1481, 0.292, 0.6241], ["O", 0.6483, 0.2166, 0.7604], ["O", 0.7617, 0.2445, 0.4781], ["Si", 0.1201, 0.424, 0.6477], ["Si", 0.1247, 0.0834, 0.7083], ["Sm", 0.5445, 0.9831, 0.9383], ["Si", 0.5231, 0.7881, 0.8549], ["O", 0.7617, 0.4688, 0.8797], ["O", 0.597, 0.7705, 0.9646], ["Si", 0.4866, 0.7425, 0.637], ["O", 0.6292, 0.1337, 0.6612], ["O", 0.8071, 0.8452, 0.66], ["Sm", 0.8941, 0.67, 0.6532], ["Si", 0.0628, 0.7959, 0.8435], ["N", 0.8376, 0.1696, 0.9028], ["Si", 0.3922, 0.3968, 0.6673], ["N", 0.4705, 0.9714, 0.4773], ["O", 0.5317, 0.4757, 0.8997], ["O", 0.8974, 0.9942, 0.5933], ["N", 0.0048, 0.5043, 0.6274], ["N", 0.0039, 0.0838, 0.4743], ["O", 0.2397, 0.1643, 0.6894], ["Si", 0.765, 0.3006, 0.7667], ["Sm", 0.5374, 0.8032, 0.7437], ["O", 0.2408, 0.0326, 0.4968], ["Sm", 0.5576, 0.0926, 0.807], ["O", 0.1299, 0.6285, 0.4463], ["O", 0.8921, 0.3453, 0.5703], ["O", 0.068, 0.2112, 0.8492], ["Si", 0.6462, 0.5463, 0.67], ["O", 0.6529, 0.7191, 0.8685], ["N", 0.2566, 0.3758, 0.8192], ["N", 0.9883, 0.124, 0.6818], ["O", 0.7362, 0.7519, 0.4789], ["O", 0.3687, 0.3553, 0.715], ["O", 0.444, 0.4753, 0.7868], ["Sm", 0.9415, 0.2849, 0.5028], ["Si", 0.7634, 0.5769, 0.7543], ["Sm", 0.5886, 0.2767, 0.6131], ["O", 0.8726, 0.869, 0.98], ["O", 0.7071, 0.6573, 0.5492], ["O", 0.2378, 0.9888, 0.9432], ["O", 0.1733, 0.7255, 0.8695], ["N", 0.1539, 0.5536, 0.7501], ["O", 0.9206, 0.6536, 0.9535], ["Si", 0.6388, 0.5677, 0.5803], ["O", 0.5245, 0.9998, 0.7448], ["Si", 0.6647, 0.4553, 0.9179], ["O", 0.7073, 0.5388, 0.9568], ["Sm", 0.2433, 0.8822, 0.5982], ["Sm", 0.5006, 0.1691, 0.71], ["Si", 0.9727, 0.8792, 0.5742], ["Sm", 0.1969, 0.3441, 0.7458], ["Sm", 0.2201, 0.7484, 0.7027], ["O", 0.1008, 0.7762, 0.9544], ["O", 0.1037, 0.1517, 0.7547], ["O", 0.8748, 0.8957, 0.4416], ["Sm", 0.9722, 0.0751, 0.8023], ["Si", 0.5421, 0.3901, 0.5163], ["O", 0.5646, 0.8815, 0.8181], ["N", 0.1401, 0.933, 0.7068], ["O", 0.8547, 0.3, 0.7274], ["O", 0.7269, 0.4417, 0.7788], ["Si", 0.1744, 0.3186, 0.8584], ["O", 0.7314, 0.9357, 0.9096], ["O", 0.8511, 0.2515, 0.8046], ["N", 0.5398, 0.4392, 0.6639], ["O", 0.9028, 0.5941, 0.7745], ["Si", 0.3403, 0.9185, 0.4978], ["O", 0.8857, 0.9251, 0.7695]]}, "structure_after_r2scan": {"lattice_angstrom": [[10.99, 0.0, 0.0], [0.0, 10.99, 0.0], [0.0, 0.0, 32.213]], "sites_fractional": [["Si", 0.9689, 0.0017, 0.427], ["Si", 0.2736, 0.2823, 0.4128], ["Si", 0.0244, 0.5331, 0.4277], ["Si", 0.2287, 0.736, 0.4266], ["Si", 0.507, 0.0124, 0.4225], ["Si", 0.7218, 0.2204, 0.4225], ["Si", 0.4673, 0.47, 0.4278], ["Si", 0.7742, 0.7835, 0.4272], ["Ge", 0.1084, 0.3805, 0.383], ["Si", 0.3746, 0.1239, 0.3804], ["Ge", 0.1157, 0.8808, 0.3877], ["Si", 0.3762, 0.628, 0.3876], ["Ge", 0.6179, 0.3754, 0.3856], ["Si", 0.8708, 0.1294, 0.3807], ["Ge", 0.6179, 0.8668, 0.3841], ["Si", 0.8786, 0.6353, 0.387], ["Si", 0.9961, 0.2492, 0.3395], ["Ge", 0.2454, 0.997, 0.3409], ["Si", 0.9997, 0.7527, 0.3414], ["Ge", 0.2536, 0.5029, 0.3415], ["Si", 0.5007, 0.2504, 0.3396], ["Ge", 0.7463, 0.9969, 0.34], ["Si", 0.4958, 0.744, 0.341], ["Ge", 0.7529, 0.5035, 0.3434], ["Si", 0.1236, 0.1264, 0.2985], ["Si", 0.3764, 0.3736, 0.2985], ["Si", 0.1236, 0.6264, 0.2985], ["Si", 0.3764, 0.8736, 0.2985], ["Si", 0.6236, 0.1264, 0.2985], ["Si", 0.8764, 0.3736, 0.2985], ["Si", 0.6236, 0.6264, 0.2985], ["Si", 0.8764, 0.8736, 0.2985], ["Si", 0.9986, 0.0014, 0.2568], ["Si", 0.2514, 0.2486, 0.2568], ["Si", 0.9986, 0.5014, 0.2568], ["Si", 0.2514, 0.7486, 0.2568], ["Si", 0.4986, 0.0014, 0.2568], ["Si", 0.7514, 0.2486, 0.2568], ["Si", 0.4986, 0.5014, 0.2568], ["Si", 0.7514, 0.7486, 0.2568], ["Ge", 0.1236, 0.3736, 0.2142], ["Si", 0.3764, 0.1264, 0.2142], ["Ge", 0.1236, 0.8736, 0.2142], ["Si", 0.3764, 0.6264, 0.2142], ["Ge", 0.6236, 0.3736, 0.2142], ["Si", 0.8764, 0.1264, 0.2142], ["Ge", 0.6236, 0.8736, 0.2142], ["Si", 0.8764, 0.6264, 0.2142], ["Si", 0.9986, 0.2486, 0.1706], ["Ge", 0.2514, 0.0014, 0.1706], ["Si", 0.9986, 0.7486, 0.1706], ["Ge", 0.2514, 0.5014, 0.1706], ["Si", 0.4986, 0.2486, 0.1706], ["Ge", 0.7514, 0.0014, 0.1706], ["Si", 0.4986, 0.7486, 0.1706], ["Ge", 0.7514, 0.5014, 0.1706], ["Si", 0.1236, 0.1264, 0.1279], ["Si", 0.3764, 0.3736, 0.1279], ["Si", 0.1236, 0.6264, 0.1279], ["Si", 0.3764, 0.8736, 0.1279], ["Si", 0.6236, 0.1264, 0.1279], ["Si", 0.8764, 0.3736, 0.1279], ["Si", 0.6236, 0.6264, 0.1279], ["Si", 0.8764, 0.8736, 0.1279], ["Si", 0.011, 0.9922, 0.0883], ["Si", 0.2413, 0.2551, 0.0864], ["Si", 0.0012, 0.5033, 0.0857], ["Si", 0.2523, 0.7468, 0.0839], ["Si", 0.4971, 0.0063, 0.0874], ["Si", 0.7502, 0.2456, 0.0868], ["Si", 0.5052, 0.4955, 0.0859], ["Si", 0.7567, 0.7429, 0.0864], ["Ge", 0.1243, 0.3835, 0.039], ["Si", 0.3611, 0.1263, 0.047], ["Ge", 0.1161, 0.8643, 0.0396], ["Si", 0.3942, 0.6282, 0.043], ["Ge", 0.6183, 0.359, 0.0415], ["Si", 0.8982, 0.1308, 0.0512], ["Ge", 0.6332, 0.8822, 0.0484], ["Si", 0.8878, 0.6283, 0.0414], ["Si", 0.9885, 0.2556, 0.0009], ["Ge", 0.2696, 0.9779, 0.0004], ["Si", 0.9823, 0.765, 0.9872], ["Ge", 0.2824, 0.4956, 0.9972], ["Si", 0.458, 0.258, 0.0031], ["Ge", 0.7909, 0.9925, 0.0095], ["Si", 0.503, 0.7772, 0.0043], ["Ge", 0.7786, 0.4635, 0.004], ["Sm", 0.6258, 0.0847, 0.5059], ["N", 0.3494, 0.3816, 0.439], ["O", 0.0711, 0.415, 0.8776], ["O", 0.2492, 0.4773, 0.6538], ["O", 0.9909, 0.7142, 0.7112], ["O", 0.7231, 0.1023, 0.9717], ["N", 0.6689, 0.674, 0.7767], ["O", 0.5638, 0.6861, 0.6714], ["Si", 0.0203, 0.6381, 0.755], ["O", 0.3857, 0.2194, 0.7758], ["Sm", 0.2905, 0.7825, 0.9301], ["Sm", 0.918, 0.9228, 0.6992], ["N", 0.7388, 0.5211, 0.6172], ["Sm", 0.7584, 0.7395, 0.9266], ["O", 0.3548, 0.8824, 0.5401], ["Sm", 0.4544, 0.2762, 0.9045], ["O", 0.5314, 0.6531, 0.5944], ["O", 0.2456, 0.239, 0.893], ["N", 0.5878, 0.4415, 0.555], ["N", 0.5821, 0.1112, 0.8819], ["O", 0.434, 0.679, 0.8378], ["O", 0.3327, 0.7248, 0.6407], ["Sm", 0.8872, 0.3318, 0.8598], ["Sm", 0.6772, 0.9706, 0.6111], ["O", 0.0534, 0.1717, 0.9668], ["Si", 0.8716, 0.4245, 0.6078], ["O", 0.9271, 0.7309, 0.8643], ["O", 0.6716, 0.1367, 0.57], ["O", 0.0593, 0.739, 0.7939], ["N", 0.3891, 0.2694, 0.6315], ["Si", 0.7786, 0.2233, 0.9473], ["O", 0.0839, 0.1804, 0.5356], ["Si", 0.1048, 0.0571, 0.5075], ["N", 0.3931, 0.8711, 0.9858], ["O", 0.0516, 0.3621, 0.6875], ["O", 0.5095, 0.2579, 0.5053], ["O", 0.7708, 0.0349, 0.832], ["O", 0.0877, 0.9437, 0.5429], ["O", 0.5051, 0.3143, 0.8359], ["O", 0.5381, 0.4934, 0.4732], ["Si", 0.754, 0.779, 0.5221], ["O", 0.48, 0.1663, 0.9643], ["O", 0.2154, 0.0766, 0.6077], ["O", 0.4452, 0.8627, 0.8902], ["O", 0.6805, 0.896, 0.538], ["O", 0.3429, 0.7348, 0.75], ["O", 0.9743, 0.4626, 0.4676], ["O", 0.4936, 0.8799, 0.6241], ["N", 0.8649, 0.3276, 0.9763], ["O", 0.6247, 0.1073, 0.4304], ["Sm", 0.5857, 0.5318, 0.8289], ["Si", 0.7305, 0.0655, 0.8801], ["O", 0.86, 0.3023, 0.6402], ["N", 0.7572, 0.5605, 0.6995], ["O", 0.2412, 0.5717, 0.9494], ["Si", 0.3944, 0.3424, 0.8037], ["O", 0.3823, 0.3701, 0.9794], ["O", 0.8992, 0.7984, 0.5325], ["Si", 0.9339, 0.2654, 0.6834], ["O", 0.2851, 0.8018, 0.4672], ["Sm", 0.0629, 0.5929, 0.914], ["Sm", 0.27, 0.6102, 0.8015], ["Sm", 0.095, 0.0839, 0.9089], ["O", 0.6622, 0.3136, 0.9343], ["O", 0.0545, 0.9326, 0.8474], ["Sm", 0.7748, 0.8178, 0.8162], ["Sm", 0.9858, 0.1583, 0.5965], ["Si", 0.2574, 0.195, 0.6326], ["O", 0.0405, 0.795, 0.6031], ["O", 0.145, 0.2919, 0.6193], ["O", 0.6441, 0.2119, 0.7563], ["O", 0.7589, 0.243, 0.4714], ["Si", 0.1141, 0.4212, 0.6433], ["Si", 0.1232, 0.0777, 0.7013], ["Sm", 0.5458, 0.9835, 0.9399], ["Si", 0.5158, 0.7913, 0.8538], ["O", 0.7562, 0.4789, 0.8806], ["O", 0.5859, 0.7638, 0.962], ["Si", 0.4788, 0.7367, 0.632], ["O", 0.6229, 0.1267, 0.656], ["O", 0.792, 0.8426, 0.6537], ["Sm", 0.8917, 0.669, 0.6482], ["Si", 0.0519, 0.785, 0.8432], ["N", 0.8387, 0.1678, 0.9018], ["Si", 0.3857, 0.3994, 0.6622], ["N", 0.4701, 0.9736, 0.4708], ["O", 0.5277, 0.4773, 0.901], ["O", 0.8921, 0.9823, 0.5873], ["N", 0.001, 0.499, 0.6214], ["N", 0.0006, 0.0803, 0.4704], ["O", 0.239, 0.1607, 0.6833], ["Si", 0.7601, 0.2971, 0.7616], ["Sm", 0.5273, 0.7999, 0.7419], ["O", 0.2391, 0.0315, 0.4894], ["Sm", 0.5495, 0.096, 0.8065], ["O", 0.1307, 0.6307, 0.4409], ["O", 0.8824, 0.3447, 0.5654], ["O", 0.0643, 0.2063, 0.846], ["Si", 0.6407, 0.5469, 0.6663], ["O", 0.6424, 0.7195, 0.8671], ["N", 0.2485, 0.3764, 0.82], ["N", 0.988, 0.1242, 0.6752], ["O", 0.7318, 0.7421, 0.4737], ["O", 0.3647, 0.3556, 0.7096], ["O", 0.4295, 0.476, 0.7848], ["Sm", 0.9407, 0.2915, 0.4975], ["Si", 0.7545, 0.5715, 0.7512], ["Sm", 0.595, 0.2819, 0.609], ["O", 0.8705, 0.8716, 0.9788], ["O", 0.7248, 0.6559, 0.548], ["O", 0.2423, 0.9929, 0.9435], ["O", 0.1676, 0.7148, 0.8653], ["N", 0.1424, 0.5525, 0.747], ["O", 0.9207, 0.6499, 0.9569], ["Si", 0.6411, 0.5688, 0.5757], ["O", 0.5082, 0.9987, 0.7427], ["Si", 0.6613, 0.4567, 0.9191], ["O", 0.704, 0.5374, 0.9583], ["Sm", 0.2512, 0.8798, 0.5956], ["Sm", 0.4892, 0.1674, 0.706], ["Si", 0.9738, 0.8742, 0.567], ["Sm", 0.1947, 0.3389, 0.7436], ["Sm", 0.2121, 0.7318, 0.6991], ["O", 0.0927, 0.7842, 0.9515], ["O", 0.1013, 0.1413, 0.748], ["O", 0.8642, 0.8979, 0.4372], ["Sm", 0.9703, 0.0711, 0.7987], ["Si", 0.5427, 0.3949, 0.51], ["O", 0.559, 0.8801, 0.8157], ["N", 0.1349, 0.9272, 0.6972], ["O", 0.8446, 0.295, 0.7209], ["O", 0.716, 0.4357, 0.7738], ["Si", 0.1671, 0.3123, 0.858], ["O", 0.7338, 0.9333, 0.9046], ["O", 0.8518, 0.253, 0.7982], ["N", 0.53, 0.4473, 0.6588], ["O", 0.8938, 0.5816, 0.7717], ["Si", 0.3415, 0.9207, 0.4922], ["O", 0.8693, 0.925, 0.7652]]}, "definitions": "The barrier for holes is the channel's valence edge less the insulator's, and that for electrons is the insulator's conduction edge less the channel's. By our own rule, the glass's valence edge passes over one filled level for every 20 anions, which in oxides usually puts it 0.2 to 0.7 eV under the highest, and with nitrogen can put it further. Its conduction edge passes over up to as many empty levels that are spread over fewer than ten atoms.", "run_times": ["r²SCAN and HSE06 on the channel's crystal in our DFT code (8 atoms): 120 s on 16 vCPUs (Intel Xeon).", "melt, quench and vibrations of the glass with PET-MAD, 6 runs (109 atoms): 1,698 to 2,359 s each on 4 vCPUs (AMD EPYC).", "r²SCAN relaxation of the glass in our DFT code, 6 runs (109 atoms): 157 to 579 s each on 16 vCPUs (AMD EPYC, Intel Xeon).", "levels of the glass in our DFT code, once with HSE06 and twice with dielectric-dependent PBE0, 6 runs (109 atoms): 177 to 545 s each on 16 vCPUs (AMD EPYC, Intel Xeon).", "melt and quench of the insulator on the channel with PET-MAD, 10 runs (227 atoms): 694 to 3,083 s each on 16 vCPUs (AMD EPYC, Intel Xeon).", "r²SCAN relaxation of the stack in our DFT code, 10 runs (227 atoms): 159 to 442 s each on 16 vCPUs (AMD EPYC, Intel Xeon)."]}